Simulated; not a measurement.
{"formula": "Y3Cu3Ga", "space_group": "C2/m", "property": "orbital make-up of the electronic states", "method": {"name": "r²SCAN, with Löwdin's projections of the states", "program": "our DFT code", "known_error": "In our tests on 61 crystals, our DFT code and VASP agreed within 0.05 eV on a centre and 1 point on a share nine times in ten, but another choice of orbitals often changes a share by 10 to 60% of itself, and typically moves a centre by 0.1 eV, or by 0.3 for an early metal's d and 0.7 for a metal's p."}, "notes": ["Our DFT code projects the states on free atoms' orbitals, made orthogonal by Löwdin's method, and our own script averages over energy, so counts and shares are approximate.", "A shell's centre is the mean energy of the middle 80% of its filled states, over all its element's atoms, and its marks are the means around their 10% and 90% points. Its count includes its share of the bonds, so a formally empty shell has one too.", "Energies are from the Fermi level, and states are counted down to −12 eV, or −17 for Y 4d, Ga 4s and Ga 4p. A shell may have gaps between its marks, so its centre is a mean and needn't be a level. Weight in a distant band can pull a mark far out, and the centre too.", "Densities of states are of both spins, and are converged to about 5%, except beside narrow peaks and in dips. Those at the Fermi level are averaged over about 0.1 eV, so beside a steep edge they take in its tail.", "The rest of the states lies in shells that aren't named, such as most elements' outer s, or in no orbital, as between the atoms. Most metals' empty p shells aren't projected on, so their neighbours' counts and shares take in part of that weight.", "The d shell of Y is wide enough to take in part of the neighbours' states, so its weight in the filled states and at the Fermi level can be too high."], "values": {"filled_shells": {"Y 4d": {"electrons_per_atom": 2.1, "centre_eV": -1.85, "lower_mark_eV": -4.7, "upper_mark_eV": -0.2}, "Cu 3d": {"electrons_per_atom": 9.7, "centre_eV": -3.26, "lower_mark_eV": -3.8, "upper_mark_eV": -2.6}, "Ga 4s": {"electrons_per_atom": 1.2, "centre_eV": -6.54, "lower_mark_eV": -8.2, "upper_mark_eV": -2.1}, "Ga 4p": {"electrons_per_atom": 2.8, "centre_eV": -2.21, "lower_mark_eV": -4.8, "upper_mark_eV": -0.3}}, "states_at_the_fermi_level_per_eV_per_atom": 0.74, "mean_states_per_eV_per_atom_in_ranges_from_the_fermi_level": {"−1.5 to 0 eV": 0.61, "−0.3 to 0 eV": 0.81, "0 to 0.3 eV": 0.7, "0 to 1.5 eV": 0.81}, "shares_at_the_fermi_level_percent": {"Y 4d": 61, "Ga 4p": 14, "Cu 3d": 6, "Ga 4s": 1, "the rest": 18}, "states_at_the_fermi_level_per_eV_per_atom_of_its_element": {"Y 4d": 1.05, "Cu 3d": 0.11, "Ga 4s": 0.031, "Ga 4p": 0.71}}, "structure": {"cell": {"a": 10.172, "b": 4.162, "c": 14.492, "beta": 109.51}, "sites": [["Y", "4i", 0.0409, 0, 0.3919], ["Y", "4i", 0.1039, 0, 0.921], ["Y", "4i", 0.2533, 0, 0.2328], ["Cu", "4i", 0.368, 0, 0.4574], ["Cu", "4i", 0.3983, 0, 0.9224], ["Cu", "4i", 0.4555, 0, 0.7668], ["Ga", "4i", 0.2527, 0, 0.6072]], "relaxed_in": "r²SCAN", "starting_structure": "a calculated one from the Alexandria database"}, "ground_state": {"method": "r²SCAN", "program": "our DFT code", "energy_above_hull_meV_per_atom": 45, "magnetic_order": "none"}, "notes_on_the_results": {"notes": ["Within 1.5 eV of the Fermi level the density of states, per eV and atom and averaged over about 0.1 eV, is highest (1.08) at +0.75 eV. It stays above half of that from −0.78 to +1.48 eV. Within 1.5 eV of the Fermi level it is lowest (0.42) at the lower end of that range."]}, "run_times": {"this_property": ["Our DFT code, r²SCAN single point with density of states (14 atoms, 9×9×9 k-mesh, 17×17×17 k-mesh for the density of states): 4.4 min on 16 vCPUs (AMD EPYC)."]}}